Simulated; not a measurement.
{"material": "Hf0.5Zr0.5O2 with La on 6.25% of the cation sites and compensating vacancies on 1.56% of the O sites, as a (111) film at 0% biaxial strain", "wanted": "its permittivity, stiffness and piezoelectric constants", "series": ["Hf0.5Zr0.5O2 with 2 X on cation sites and 1 anion vacancy, in a cell of 32 formula units, as a (111) film at 0% strain: the element X changes", "Fluorite oxides with 2 La on cation sites and 1 anion vacancy, in a cell of 32 formula units, as a (111) film at 0% strain: the host changes", "Hf0.5Zr0.5O2 with 2n La on cation sites and n anion vacancies, in a cell of 32 formula units, as a (111) film at 0% strain: the number n changes", "Hf0.5Zr0.5O2 with 2 La on cation sites and 1 anion vacancy, in a cell of 32 formula units, as a (111) film: the strain changes"], "method": "Plane-wave PAW DFT in our DFT code, at 0 K, in a neutral periodic cell of 32 formula units, Hf15Zr15La2O63, with a smooth cutoff centred at 570 eV (510 in HSE06). Structures were searched with the learned potential PET-MAD, and relaxed on the forces of r²SCAN+rVV10. The cations are in one fixed quasi-random arrangement. Vacancies and guest anions are on the lowest sites that a search of each stress-free phase found. The search for the tetragonal phase leans against forms in which Hf and Zr lose their eighth bond, so such a form can lie lower. The film is a bulk cell with no surfaces, whose plane is held at this strain from the same composition's stress-free polar phase (positive is tensile). It can stretch and shear out of that plane. The other phases are clamped to that plane, each in the lowest of the orientations that fit it best. One that wasn't found may last in an orientation that fits less well. Values in r²SCAN, PBEsol and LDA are each relaxed again in that functional, on its own lattice. Gaps are between the last filled and the first empty level on four k-points that include Γ, after a search for lower electronic states, and HSE06's are on the r²SCAN+rVV10 structures. Optical permittivities and Born charges are by perturbation theory, on k-points that our DFT code refines. The ions' harmonic response, the stiffness and the Berry phases are by finite differences on the k-point (¼, ¼, ¼).", "definitions": "Permittivities are relative and at fixed strain, stiffnesses are at fixed field, and piezoelectric constants are the proper ones. All are those of one domain, with no part from moving walls, hopping defects or a change of phase. Axes 1, 2 and 3 are x, y and z, which lie along or near each cell's a, b and c. In the polar phase a is the long axis, and c points along the polarisation as counted from the fluorite structure. The tetragonal phase has a cell like the fluorite's, and its fourfold axis is that of its largest shift, which is usually a. d33f is along the normal of the film, with the plane across it clamped. A mean is a third of the trace. Stiffnesses are the slopes of the stress in the strained state, and C13 is that of σ3. The effective polar frequency is that at which one vibration with all the Born charges' strength would give the ions' part of the permittivity. The shifts are means along axis 3, for a field or a strain along it, and linearity is tested only there. Coordinations are Hoppe's effective ones.", "known_errors": ["Mean errors of r²SCAN+rVV10 against measurements at room temperature, with marks that were set beforehand: monoclinic and polar fluorites' static permittivity, 17% on 4 values (mark 25%); bulk yttria-stabilised zirconia's static permittivity, 21% on 4 values (mark 20%) and 44% on 1 change with doping, which misses; doped tetragonal and cubic films' static permittivity, 41% on 6 values (mark 25%), which misses; yttria-stabilised zirconia's optical permittivity, 9% on 1 value (mark 10%).", "For HfO2 and its alloys alone, the sizes were off by these amounts: static permittivity −31 to +145% (8 values).", "For ZrO2 and its alloys alone, the sizes were off by these amounts: static permittivity −11 to +27% (6 values); optical permittivity +9% (1 value).", "Laboratories differ by up to about half on these permittivities. Stiffnesses, piezoelectric constants, strained films and uncompensated vacancies weren't checked against measurements.", "Against denser k-meshes, in one or two doped cells, the semilocal permittivities, stiffnesses and e33 moved by 0.2% at most, and the shears' e by under 2%, but the one k-point splits tetragonal HfO2's two equal principal values by up to 6%.", "In 16 polar cells VASP, along our DFT code's patterns of shifts, differed on average by 2.9% in the ions' part of ε33, 3.7% in e33 and 0.6% in C33.", "In 3 doped hafnias, the standard deviation between two or three quasi-random arrangements was 0 to 2% in the monoclinic phase's mean static permittivity, 1 to 5% in the polar one's, 18 to 39% in the tetragonal one's and 7 to 43% in e33.", "In 5 doped zirconias, the standard deviation between two or three quasi-random arrangements was 0 to 1% in the monoclinic phase's mean static permittivity, 1 to 10% in the polar one's, 2 to 7% in the tetragonal one's and 3 to 32% in e33."], "doubts": ["Some of these results are doubtful; see the notes after them."], "phases": {"polar orthorhombic (Pca2₁)": {"mean_static_permittivity": {"r²SCAN+rVV10": 23.9, "r²SCAN": 24.7, "PBEsol": 25.2, "LDA": 23.7}, "static_permittivity_normal_to_the_film": {"r²SCAN+rVV10": 24.0, "r²SCAN": 24.9, "PBEsol": 25.3, "LDA": 23.8}, "static_permittivity_11_22_33": {"r²SCAN+rVV10": [21.1, 24.9, 25.8], "r²SCAN": [21.7, 26.0, 26.5], "PBEsol": [22.2, 26.9, 26.6], "LDA": [20.9, 25.2, 25.1]}, "mean_optical_permittivity": {"r²SCAN+rVV10": 4.86, "r²SCAN": 4.83, "PBEsol": 5.29, "LDA": 5.29}, "e33_C_per_m2": {"r²SCAN+rVV10": -1.48, "r²SCAN": -1.33, "PBEsol": -1.4, "LDA": -1.6}, "e31_C_per_m2": {"r²SCAN+rVV10": -1.58, "r²SCAN": -1.84, "PBEsol": -1.48, "LDA": -1.15}, "e32_C_per_m2": {"r²SCAN+rVV10": -1.71, "r²SCAN": -1.7, "PBEsol": -1.59, "LDA": -1.55}, "e15_C_per_m2": {"r²SCAN+rVV10": -0.29, "r²SCAN": -0.38, "PBEsol": -0.28, "LDA": -0.17}, "e24_C_per_m2": {"r²SCAN+rVV10": 0.63, "r²SCAN": 0.61, "PBEsol": 0.67, "LDA": 0.7}, "d33f_pm_per_V": {"r²SCAN+rVV10": -3.55, "r²SCAN": -3.89, "PBEsol": -3.22, "LDA": -2.7}, "C11_C22_C33_GPa": {"r²SCAN+rVV10": [357, 364, 365], "r²SCAN": [335, 363, 368], "PBEsol": [344, 353, 353], "LDA": [380, 371, 365]}, "C23_C13_C12_GPa": {"r²SCAN+rVV10": [124, 111, 139], "r²SCAN": [122, 103, 129], "PBEsol": [122, 111, 137], "LDA": [131, 127, 155]}, "C44_C55_C66_GPa": {"r²SCAN+rVV10": [87, 81, 114], "r²SCAN": [85, 74, 108], "PBEsol": [81, 75, 107], "LDA": [86, 84, 117]}, "gap_eV": {"r²SCAN+rVV10": 3.94, "r²SCAN": 3.98, "PBEsol": 3.47, "LDA": 3.45, "HSE06": 5.01}, "lattice_constants_A": {"r²SCAN+rVV10": [5.277, 5.068, 5.114], "r²SCAN": [5.294, 5.081, 5.129], "PBEsol": [5.267, 5.063, 5.107], "LDA": [5.22, 5.024, 5.065]}, "what_explains_them_in_r²SCAN+rVV10": {"volume_per_cation_site_A3": 34.19, "density_g_per_cm3": 8.092, "by_element": {"La": {"coordination": 6.5, "bond_A": 2.394, "bader_charge_e": 2.14, "mean_born_charge_e": 4.3, "shift_against_O_pm_per_MV_per_cm": 1.01, "shift_against_O_pm_per_percent_of_strain": -2.0}, "Hf": {"coordination": 6.7, "bond_A": 2.133, "bader_charge_e": 2.73, "mean_born_charge_e": 5.23, "shift_against_O_pm_per_MV_per_cm": 0.86, "shift_against_O_pm_per_percent_of_strain": -1.05}, "Zr": {"coordination": 6.5, "bond_A": 2.141, "bader_charge_e": 2.68, "mean_born_charge_e": 5.29, "shift_against_O_pm_per_MV_per_cm": 0.89, "shift_against_O_pm_per_percent_of_strain": -1.07}, "O": {"coordination": 3.3, "bond_A": 2.142, "bader_charge_e": -1.36, "mean_born_charge_e": -2.64}}, "mean_stress_in_the_plane_GPa": 0.2, "anions'_mean_polar_shift_A": 0.277, "vacancies'_and_guest_anions'_sites": [{"what": "anion vacancy", "bonded_sites": ["Hf", "La", "Zr"], "nearest_dopant_A": 2.0}], "effective_polar_frequency_per_cm": 295, "ions'_part_of_the_permittivity_33": {"linear": 20.9, "between fields of ±1 MV/cm": 21.0}, "with_the_ions_clamped": {"e33_C_per_m2": 0.6, "C33_GPa": 421}, "ions'_part_of_e33_C_per_m2": {"linear": -2.08, "between strains of ±0.5%": -2.08}}}, "tetragonal (P4₂/nmc)": {"orientation": "It has its fourfold axis at about 55° to the film's normal.", "mean_static_permittivity": {"r²SCAN+rVV10": 40.1, "r²SCAN": 44.2, "PBEsol": 42.6, "LDA": 37.1}, "static_permittivity_normal_to_the_film": {"r²SCAN+rVV10": 38.6, "r²SCAN": 41.1, "PBEsol": 40.1, "LDA": 36.2}, "static_permittivity's_principal_values": {"r²SCAN+rVV10": [22.7, 48.0, 49.5], "r²SCAN": [22.0, 52.8, 57.7], "PBEsol": [24.8, 49.7, 53.3], "LDA": [25.1, 42.5, 43.7]}, "mean_optical_permittivity": {"r²SCAN+rVV10": 4.87, "r²SCAN": 4.84, "PBEsol": 5.31, "LDA": 5.33}, "gap_eV": {"r²SCAN+rVV10": 4.45, "r²SCAN": 4.5, "PBEsol": 4.0, "LDA": 3.97, "HSE06": 5.6}, "lattice_constants_A": {"r²SCAN+rVV10": [5.222, 5.119, 5.109], "r²SCAN": [5.247, 5.131, 5.12], "PBEsol": [5.208, 5.111, 5.101], "LDA": [5.15, 5.07, 5.062]}, "share_of_Hf_and_Zr_with_eight_bonds_of_those_that_vacancies_allow": {"r²SCAN+rVV10": 0.57, "r²SCAN": 0.61, "PBEsol": 0.61, "LDA": 0.65}, "what_explains_them_in_r²SCAN+rVV10": {"angles_deg": [89.4, 90.7, 90.1], "volume_per_cation_site_A3": 34.13, "density_g_per_cm3": 8.105, "by_element": {"La": {"coordination": 7.1, "bond_A": 2.426, "bader_charge_e": 2.15, "mean_born_charge_e": 4.27, "shift_against_O_pm_per_MV_per_cm": 1.53}, "Hf": {"coordination": 6.4, "bond_A": 2.127, "bader_charge_e": 2.73, "mean_born_charge_e": 5.25, "shift_against_O_pm_per_MV_per_cm": 1.83}, "Zr": {"coordination": 6.7, "bond_A": 2.158, "bader_charge_e": 2.69, "mean_born_charge_e": 5.36, "shift_against_O_pm_per_MV_per_cm": 1.86}, "O": {"coordination": 3.3, "bond_A": 2.151, "bader_charge_e": -1.36, "mean_born_charge_e": -2.66}}, "mean_stress_in_the_plane_GPa": 1.1, "anions'_mean_tetragonal_shift_along_a_b_c_A": [0.26, 0.03, 0.05], "vacancies'_and_guest_anions'_sites": [{"what": "anion vacancy", "bonded_sites": ["Hf", "La", "Zr", "Zr"], "nearest_dopant_A": 2.1}], "effective_polar_frequency_per_cm": 217, "ions'_part_of_the_permittivity_33": {"linear": 43.3, "between fields of ±1 MV/cm": 44.0}}}, "monoclinic (P2₁/c)": {"orientation": "It has its long axis (when stress-free) at about 55° to the film's normal, its twofold axis at about 55° to the film's normal and the normal within its obtuse angle.", "mean_static_permittivity": {"r²SCAN+rVV10": 20.9, "r²SCAN": 21.1, "PBEsol": 21.5, "LDA": 20.4}, "static_permittivity_normal_to_the_film": {"r²SCAN+rVV10": 22.6, "r²SCAN": 22.9, "PBEsol": 23.1, "LDA": 21.8}, "static_permittivity's_principal_values": {"r²SCAN+rVV10": [18.7, 20.5, 23.5], "r²SCAN": [18.7, 21.1, 23.5], "PBEsol": [19.3, 21.4, 23.7], "LDA": [18.8, 20.2, 22.3]}, "mean_optical_permittivity": {"r²SCAN+rVV10": 4.9, "r²SCAN": 4.87, "PBEsol": 5.33, "LDA": 5.34}, "gap_eV": {"r²SCAN+rVV10": 3.91, "r²SCAN": 3.97, "PBEsol": 3.44, "LDA": 3.4, "HSE06": 4.96}, "lattice_constants_A": {"r²SCAN+rVV10": [5.094, 5.297, 4.951], "r²SCAN": [5.116, 5.31, 4.963], "PBEsol": [5.087, 5.294, 4.94], "LDA": [5.035, 5.255, 4.903]}, "what_explains_them_in_r²SCAN+rVV10": {"angles_deg": [89.1, 94.0, 89.5], "volume_per_cation_site_A3": 33.32, "density_g_per_cm3": 8.304, "by_element": {"La": {"coordination": 6.1, "bond_A": 2.366, "bader_charge_e": 2.12, "mean_born_charge_e": 4.34, "shift_against_O_pm_per_MV_per_cm": 0.63}, "Hf": {"coordination": 6.6, "bond_A": 2.115, "bader_charge_e": 2.71, "mean_born_charge_e": 5.19, "shift_against_O_pm_per_MV_per_cm": 0.53}, "Zr": {"coordination": 6.5, "bond_A": 2.127, "bader_charge_e": 2.67, "mean_born_charge_e": 5.25, "shift_against_O_pm_per_MV_per_cm": 0.56}, "O": {"coordination": 3.3, "bond_A": 2.123, "bader_charge_e": -1.35, "mean_born_charge_e": -2.62}}, "mean_stress_in_the_plane_GPa": -7.7, "vacancies'_and_guest_anions'_sites": [{"what": "anion vacancy", "bonded_sites": ["Hf", "La", "Zr"], "nearest_dopant_A": 2.0}], "effective_polar_frequency_per_cm": 326, "ions'_part_of_the_permittivity_33": {"linear": 15.7, "between fields of ±1 MV/cm": 15.7}}}}, "r²SCAN+rVV10_structure_of_the_polar_phase": {"cell_A": [[10.554, 0.004, 0.011], [-0.009, 10.136, 0.011], [-0.009, 0.004, 10.227]], "fractional_positions": {"La": "0.9932 0.0000 0.9937; 0.7527 0.5076 0.7514", "Hf": "0.9844 0.9899 0.5006; 0.0201 0.7569 0.2486; 0.9837 0.4892 0.4969; 0.0127 0.2602 0.7475; 0.7359 0.7605 0.4931; 0.7342 0.2561 0.5001; 0.4980 0.7635 0.7402; 0.5149 0.7581 0.2479; 0.4863 0.4888 0.0055; 0.4863 0.4874 0.5039; 0.5146 0.2524 0.7519; 0.2671 0.9908 0.2489; 0.2383 0.7537 0.9993; 0.2335 0.7576 0.4962; 0.2349 0.2630 0.0048", "Zr": "0.0202 0.7521 0.7444; 0.9887 0.4885 0.0003; 0.0177 0.2618 0.2547; 0.7631 0.9850 0.7427; 0.7669 0.9947 0.2566; 0.7390 0.7667 0.0185; 0.7664 0.4907 0.2506; 0.7334 0.2577 0.0030; 0.4846 0.9918 0.9981; 0.4833 0.9931 0.4973; 0.5158 0.2583 0.2519; 0.2596 0.9915 0.7503; 0.2671 0.4851 0.7488; 0.2692 0.4921 0.2537; 0.2342 0.2552 0.5002", "O": "0.8540 0.8366 0.8655; 0.8839 0.8492 0.6208; 0.8700 0.8551 0.3763; 0.8769 0.8460 0.1348; 0.9504 0.5849 0.8170; 0.8256 0.5948 0.5467; 0.9388 0.5858 0.3086; 0.8104 0.5837 0.0466; 0.8740 0.3382 0.8801; 0.8839 0.3528 0.6206; 0.8650 0.3560 0.3766; 0.8846 0.3608 0.1294; 0.9264 0.0851 0.7859; 0.8102 0.0805 0.5559; 0.9365 0.0902 0.3210; 0.8067 0.0961 0.0842; 0.6131 0.8583 0.8734; 0.6277 0.8865 0.6233; 0.6143 0.8903 0.3752; 0.6313 0.9001 0.1280; 0.5845 0.6454 0.5911; 0.6869 0.6641 0.3146; 0.5720 0.6559 0.0746; 0.6076 0.3778 0.8833; 0.6258 0.3790 0.6216; 0.6189 0.3964 0.3765; 0.6330 0.3936 0.1280; 0.6754 0.1422 0.8294; 0.5681 0.1510 0.5762; 0.6799 0.1601 0.3256; 0.5603 0.1592 0.0742; 0.3640 0.8546 0.8711; 0.3783 0.8561 0.6183; 0.3647 0.8544 0.3703; 0.3891 0.8551 0.1208; 0.4629 0.5892 0.8257; 0.3283 0.5954 0.5761; 0.4382 0.5929 0.3281; 0.3240 0.5912 0.0736; 0.3658 0.3564 0.8756; 0.3846 0.3527 0.6261; 0.3696 0.3574 0.3782; 0.3832 0.3546 0.1269; 0.4288 0.0863 0.8191; 0.3164 0.0903 0.5725; 0.4328 0.0899 0.3214; 0.3151 0.0876 0.0692; 0.1251 0.8761 0.8639; 0.1335 0.8925 0.6186; 0.1161 0.8936 0.3742; 0.1466 0.8811 0.1309; 0.1979 0.6507 0.8219; 0.0750 0.6534 0.5676; 0.1854 0.6583 0.3221; 0.0670 0.6613 0.0667; 0.1197 0.3886 0.8765; 0.1341 0.3919 0.6271; 0.1191 0.3947 0.3776; 0.1387 0.4057 0.1272; 0.1721 0.1497 0.8333; 0.0670 0.1589 0.5683; 0.1868 0.1581 0.3229; 0.0754 0.1804 0.0841"}}, "notes_on_the_results": {"doubts": ["In every method the tetragonal cell has distorted with the cell's own period, and only 57 to 65% of the Hf and Zr that could have eight bonds keep them. That can halve its permittivity.", "In r²SCAN+rVV10 the monoclinic cell lies 25% of the way from the pure phase to the polar phase, so its permittivity can be far from an undistorted one's."]}, "run_times": ["one phase's search with PET-MAD, and its r²SCAN+rVV10 relaxations in our DFT code, 6 runs (95 atoms): 694 to 3,458 s each on 4 vCPUs (AMD EPYC).", "one phase's r²SCAN+rVV10 relaxations in our DFT code as a clamped film, with starts and steps from PET-MAD, 3 runs (95 atoms): 138 to 438 s each on 8 vCPUs (AMD EPYC, Intel Xeon).", "r²SCAN+rVV10 relaxations and responses to fields and strains, for 3 phases, in our DFT code (95 atoms): 2,947 s on 16 vCPUs (AMD EPYC).", "the phases relaxed again in r²SCAN, in our DFT code, with steps from PET-MAD (95 atoms): 326 s on 8 vCPUs (Intel Xeon).", "r²SCAN relaxations and responses to fields and strains, for 3 phases, in our DFT code (95 atoms): 3,126 s on 16 vCPUs (Intel Xeon Platinum 8488C).", "the phases relaxed again in PBEsol, in our DFT code, with steps from PET-MAD (95 atoms): 296 s on 8 vCPUs (AMD EPYC).", "PBEsol relaxations and responses to fields and strains, for 3 phases, in our DFT code (95 atoms): 1,879 s on 16 vCPUs (Intel Xeon 6975P-C).", "the phases relaxed again in LDA, in our DFT code, with steps from PET-MAD (95 atoms): 210 s on 8 vCPUs (Intel Xeon).", "LDA relaxations and responses to fields and strains, for 3 phases, in our DFT code (95 atoms): 2,174 s on 16 vCPUs (Intel Xeon Platinum 8488C).", "HSE06 single points in our DFT code, with a search for lower electronic states (95 atoms): 847 s on 16 vCPUs (AMD EPYC)."]}